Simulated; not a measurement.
{"formula": "Rb2ZnMnF6", "space_group": "Fm-3m", "property": "magnetic ordering temperature, exchange couplings and magnons", "method": {"name": "r²SCAN+U (U = 1.7 eV on Mn) fit to collinear orders' energies, with a classical Monte Carlo", "program": "The DFT code and UppASD 6.0.2", "known_error": "On oxides and fluorides with a U it was mostly too low, and came within a quarter of the measured ordering temperature for 7 of 9 in our first test but only 1 of 11 in a second, where it gave 0.1 to 2 times the measured one, and it was far too high for a ferromagnetic iodide."}, "notes": ["The couplings are from the energies of collinear orders, with the relaxed crystal held. 10 runs were made, in cells of up to 40 atoms. The k-meshes have 16 to 36 points.", "The magnons are from linear spin-wave theory without anisotropy.", "The Curie–Weiss temperature is much rougher than an ordering temperature, and can have the wrong sign where couplings compete.", "A coupling's neighbours are the number of such pairs that an atom of its first site has, on average.", "With the same couplings, quantum spins S would have mean-field and Curie–Weiss temperatures (S + 1)/S times as large as these classical ones.", "With a U the couplings and magnons may still be too strong. Classical spins order too low, which can hide that in the temperature.", "The remaining notes are on the crystal's structure and ground state.", "In our tests on five chlorides and bromides, the gap in r²SCAN with a U was up to 1.5 eV too narrow. We have tested no fluoride, whose gap may be several eV too narrow.", "r²SCAN+U can choose the wrong magnetic order, or give one to a crystal that really has none."], "caution": "Some of these results are doubtful; see the notes after them.", "values": {"neel_temperature_K": 1.7, "mean_field_temperature_K": 4.8, "curie_weiss_temperature_K": -14, "model_keeps_the_order": true, "magnon_bandwidth_meV": 0.97, "fastest_magnon_speed_km_per_s": 0.61, "slowest_magnon_speed_km_per_s": 0.09, "mean_spins_with_what_they_induce_μB": {"Mn": 5.0}, "chief_couplings": [{"pair": "Mn–Mn", "distance_Å": 5.9, "neighbours": 12, "spins": "67% opposed", "J_meV": -0.3}, {"pair": "Mn–Mn", "distance_Å": 8.34, "neighbours": 6, "spins": "parallel", "J_meV": 0.01}]}, "structure": {"cell": {"a": 8.345}, "sites": [["Rb", "8c", 0.25, 0.25, 0.25], ["Zn", "4a", 0, 0, 0], ["Mn", "4b", 0.5, 0.5, 0.5], ["F", "24e", 0.2453, 0, 0]], "relaxed_in": "r²SCAN+U (U = 1.7 eV on Mn)", "starting_structure": "a calculated one from the Alexandria database"}, "ground_state": {"method": "r²SCAN+U", "program": "dft", "energy_above_hull_meV_per_atom": 0, "magnetic_order": "antiferromagnetic"}, "notes_on_the_results": {"notes": ["They are fitted to E = −Σ J e·e over pairs of unit vectors, so a positive J favours parallel spins. There are 2 couplings, out to 8.3 Å, which take in those of longer bonds. The fit misses the energies by 0.00 meV per spin, where those energies span 2.4 meV per spin.", "All of one atom's couplings add up to: Mn +1.24 meV. In such a sum each counts as positive where it favours this order. In the model, parallel spins lie 2.4 meV per spin above this order, with the structure held.", "In the model this order is stable against every small turn, so no spiral, canting or other order lies lower.", "Couplings that oppose this order cancel 49% of those that favour it. The Monte Carlo's figure is sensitive to errors in that share."]}, "run_times": {"this_property": ["r²SCAN+U single point, 6 runs (spin-polarised): from 21 s (20 atoms, 36 k-points) to 50 s (40 atoms, 16 k-points) on 4 vCPUs (Intel Xeon), summing to 3.1 min.", "r²SCAN+U single point, 4 runs (40 atoms, 16 k-points, spin-polarised): 11 to 30 s each on 16 vCPUs (Intel Xeon), summing to 68 s.", "UppASD, classical Heisenberg Monte Carlo temperature scan with the model's ground state and spin waves (2 spins and 18 couplings per cell, supercells of some thousands of spins): 28 s on 16 vCPUs (AMD EPYC).", "Together these used 38 vCPU-minutes."]}}